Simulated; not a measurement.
{"formula": "CoIr2Te6", "space_group": "C2/m", "property": "magnetic ground state among collinear orders", "method": {"name": "r²SCAN", "program": "dft", "known_error": "On metals of V to Ni other than oxides and halides in our tests, it told rightly whether a magnet has a net moment or is an antiferromagnet in 82 of 96, made strong magnets' net moments 14% too large on average, and gave moments to 13 of 22 that have no magnetic order. Its competing phases and elements may have used any of our builds. Put on one zero, their energies agreed within 0.13 meV per atom in nine of ten, but about one magnetic run in fifty ended in another state."}, "notes": ["The moments are spins alone, and a site's is that within a sphere whose radius is about 0.4 of its atom's shortest bond.", "A label such as Te1 counts that element's sites, in the structure's order.", "The values with spin–orbit coupling rest on a further run, with no atom moved and the spins started along c. All the others leave it out.", "The polarisation is averaged over about 0.1 eV.", "Moments that are too large can reverse the polarisation's sign, as they do in iron.", "In our tests r²SCAN made most magnetic metals' net moments too large, a few by over half. A weak moment can be several times too large, and even a large one may not be real."], "caution": "Some of these results are doubtful; see the notes after them.", "values": {"magnetic_order": "ferromagnetic", "kind_of_order_is_decided_in_this_method": false, "net_moment_μB_per_formula_unit": 0.58, "magnetisation_T": 0.032, "site_moments_μB": {"Co": 0.9, "Te1": -0.03}, "spin_polarisation_at_fermi_level_percent": 13, "with_spin_orbit": {"sizes_of_spin_moments_μB": {"Co": 0.91}, "net_spin_moment_μB_per_formula_unit": 0.58}, "without_it_on_the_same_k_points": {"sizes_of_spin_moments_μB": {"Co": 0.9}, "net_spin_moment_μB_per_formula_unit": 0.57}, "list_of_orders": [{"order": "parallel spins", "energy_meV_per_magnetic_atom": 0}, {"order": "spins opposed in none of the Co–Co pairs at 3.99 Å, none at 5.37 Å and all at 10.12 Å", "energy_meV_per_magnetic_atom": 1.3}, {"order": "spins opposed in none of the Co–Co pairs at 3.99 Å, half at 5.37 Å and none at 10.12 Å", "energy_meV_per_magnetic_atom": 11.8}, {"order": "spins opposed in none of the Co–Co pairs at 3.99 Å, all at 5.37 Å and all at 10.12 Å", "energy_meV_per_magnetic_atom": 14.0}, {"order": "spins opposed in all of the Co–Co pairs at 3.99 Å, all at 5.37 Å and half at 10.12 Å", "energy_meV_per_magnetic_atom": 24}]}, "structure": {"cell": {"a": 19.839, "b": 3.99, "c": 5.371, "beta": 90.3}, "sites": [["Co", "2a", 0, 0, 0], ["Ir", "4i", 0.3416, 0, 0.5115], ["Te", "4i", 0.1173, 0, 0.2055], ["Te", "4i", 0.2177, 0, 0.738], ["Te", "4i", 0.4574, 0, 0.2779]], "relaxed_in": "r²SCAN", "starting_structure": "a calculated one, made by putting other elements into a structure from the Materials Project or the Crystallography Open Database and relaxing it with the learned potential PET-OMat"}, "ground_state": {"method": "r²SCAN", "program": "dft", "energy_above_hull_meV_per_atom": 12}, "notes_on_the_results": {"notes": ["By their coarse meshes of k-points, the list's energies can be several meV off.", "The magnetic order is undecided, since the lowest states are too close to rank with confidence. One of them has opposed spins and no net moment, and the values are for another.", "This is the lowest state found from 12 collinear starts. The list's distances and energies, per Co, are from rougher runs with fewer k-points, on the structure relaxed from parallel spins. With the full k-points, and relaxed only where that promised a gain, the best other state lies 0.6 meV per Co higher. The list leaves out further states, from +15.9 up."]}}